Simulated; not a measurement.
{"formula": "K2LaCeO4", "space_group": "P2/m", "property": "relaxed structure and formation energy", "method": {"name": "r²SCAN+U (U = 1 eV on Ce)", "program": "dft", "known_error": "On oxides and halides of Ce and uranium in our tests, it missed measured formation enthalpies by 0.04 eV per atom on average."}, "notes": ["A learned potential took the relaxation's first steps, and DFT finished it. No distortion of lower symmetry was looked for, except any that an order of spins or orbitals brings, so the crystal may be unstable against one.", "The hull is built from a list of measured and predicted phases of these elements, in the same method. Most of those were relaxed by a learned potential and then loosely by DFT, which in a few left the potential's cell as it was.", "The energies of the metals with a U, and of O₂, F₂ and Cl₂, each have a shift that is fitted to measured formation enthalpies.", "A label such as K1 counts that element's sites, in the structure's order.", "The formation energy is relative to bcc K, double hcp La, Ce's fitted energy and O₂'s fitted energy.", "Our list of phases has no other structure of this formula, so none was compared.", "The electrons with a U may settle in several states, and this is the lowest that a search found in this cell. The moment on Ce is the spin alone, without the orbital moment, which opposes the spin and is usually larger.", "Its gap is called direct or indirect in the zone of the magnetic cell, which is twice as large as the crystal's primitive cell and folds its bands.", "In our tests on UO₂, CeO₂ and CeF₃, the gap in r²SCAN+U was about 1 to 3 eV too narrow (against the measured gaps in Chen and Kaltsoyannis, J. Phys. Chem. C 126, 11426, 2022; Lukens et al., Chemical Science, 2023; and Itoh et al., Journal of Luminescence, 2009).", "r²SCAN+U can choose the wrong magnetic order, or give one to a crystal that really has none."], "structure": {"cell": {"a": 6.388, "b": 3.689, "c": 6.57, "beta": 108.93}, "sites": [["K", "1a", 0, 0, 0], ["K", "1e", 0.5, 0.5, 0], ["La", "1f", 0, 0.5, 0.5], ["Ce", "1g", 0.5, 0, 0.5], ["O", "2m", 0.2341, 0, 0.6927], ["O", "2n", 0.2719, 0.5, 0.3073]], "relaxed_in": "r²SCAN+U (U = 1 eV on Ce)", "before_relaxation": {"source": "a calculated one from the Alexandria database", "space_group": "P2/m", "cell": {"a": 6.395, "b": 3.69, "c": 6.644, "beta": 108.79}, "sites": [["K", "1a", 0, 0, 0], ["K", "1e", 0.5, 0.5, 0], ["La", "1f", 0, 0.5, 0.5], ["Ce", "1g", 0.5, 0, 0.5], ["O", "2m", 0.2355, 0, 0.6901], ["O", "2n", 0.2747, 0.5, 0.3096]]}}, "values": {"formation_energy_eV_per_atom": -2.958, "energy_above_hull_meV_per_atom": 0, "band_gap_eV": 1.35, "gap_is_direct": true, "least_direct_gap_eV": 1.35, "density_g_per_cm3": 4.78, "volume_Å3_per_atom": 18.31, "magnetic_order": "antiferromagnetic", "kind_of_order_is_decided_in_this_method": true, "net_moment_μB_per_formula_unit": 0.0, "dimensions_of_bonding": 3, "is_polar": false, "nearest_neighbours_Å": {"Ce–O": 2.43, "La–O": 2.45, "K–O": 2.85}, "neighbours": {"K1": "6 O (4 at 2.87 and 2 at 2.88 Å) [KO₆ octahedron, angles 80 to 100°]", "K2": "6 O at 2.85 Å [KO₆ octahedron, angles 80 to 100°]", "La": "6 O (4 at 2.45 and 2 at 2.46 Å) [LaO₆ octahedron, angles 81 to 99°]", "Ce": "6 O (2 at 2.43 and 4 at 2.44 Å) [CeO₆ octahedron, angles 82 to 98°]", "O1": "1 Ce at 2.43 Å, 2 La at 2.45 Å and 3 K (2 at 2.85 and 1 at 2.88 Å)", "O2": "2 Ce at 2.44 Å, 1 La at 2.46 Å and 3 K (1 at 2.85 and 2 at 2.87 Å)"}, "shortest_distances_of_other_pairs_Å": {"K–K": 3.69, "La–Ce": 3.69, "La–La": 3.69, "Ce–Ce": 3.69, "K–La": 3.77, "K–Ce": 3.77}, "lowest_mixture_of_other_formulas": [{"formula": "KCeO2", "space_group": "R-3m", "share_of_atoms": 0.5, "formation_energy_eV_per_atom": -2.978, "structure_is_by_analogy": true}, {"formula": "KLaO2", "space_group": "R-3m", "share_of_atoms": 0.5, "formation_energy_eV_per_atom": -2.939, "structure_is_from": "the Materials Project"}], "energy_above_that_mixture_meV_per_atom": 0}, "notes_on_the_results": {"notes": ["The lowest orders that were compared lie within 1 meV per magnetic atom of each other, so in this method the crystal would order only below about 10 K, if at all, unless other pairs of spins couple more strongly.", "Through its 6 O, La shares edges with 2 La and 4 Ce. Through its 6 O, Ce shares edges with 4 La and 2 Ce. That count leaves out K.", "Occupations of the f shells' natural orbitals, out of 1 for each spin, with U = 1 eV on Ce: Ce, majority 0.98, 0.05, 0.03 × 2, 0.01 × 3 and minority 0.04, 0.02 × 2, 0.01 × 3, 0.00."]}, "run_times": {"relaxation_and_ground_state": ["The learned potential PET-MAD, first guess at the structure, which DFT may not use (8 atoms): 10 s on 4 vCPUs (AMD EPYC).", "r²SCAN+U single point, 22 runs: from 12 s (8 atoms, 54 k-points, spin-polarised, light settings) to 2.5 min (8 atoms, 250 k-points, spin-polarised) on 4 vCPUs, summing to 17 min.", "r²SCAN+U single point, 2 runs (spin-polarised): 27 s (16 atoms, 120 k-points) and 40 s (32 atoms, 20 k-points, light settings) on 16 vCPUs (Intel Xeon).", "r²SCAN+U search for the lowest filling of the orbitals, 2 runs (spin-polarised, light settings): 7 s (8 atoms, 16 k-points) and 10 s (16 atoms, 8 k-points) on 4 vCPUs (AMD EPYC).", "r²SCAN+U relaxation (8 atoms, 54 k-points, spin-polarised, 6 steps): 61 s on 4 vCPUs (AMD EPYC).", "r²SCAN+U single point with band energies, 2 runs (16 atoms, 120 k-points, spin-polarised): 54 s (bands at 28 k-points) and 73 s (bands at 91 k-points) on 16 vCPUs (Intel Xeon).", "Together these used 2.1 vCPU-hours."]}}